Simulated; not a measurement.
{"formula": "PbBrF", "space_group": "P4/nmm", "property": "the elastic constants, and the bulk, shear and Young's moduli", "method": {"name": "small strains, starting from the crystal as relaxed in LAK", "program": "VASP 6.6.1", "run_in": "LAK", "as_run": ["VASP strained the relaxed crystal, in LAK."], "by_quantity": ["bulk modulus: LAK, Hill's mean"], "in_general": "The cell is strained slightly along each independent direction, its atoms are relaxed, and the elastic constants are read from the stresses, in the ground state's own method and magnetic order. The moduli are Hill's means for a dense polycrystal at 0 K. They say how a perfect crystal gives at first, and nothing of when it yields or breaks. Our DFT code, VASP or ABINIT gives the forces and stresses, and our own scripts fit the constants to them. Outside our DFT code they also relax the atoms, and they correct VASP's stress for its cutoff."}, "notes": ["VASP strained the relaxed crystal, in LAK."], "values": {"bulk_modulus_in_GPa": 42, "shear_modulus_in_GPa": 17, "Young's_modulus_in_GPa": 45}, "structure": {"origin_choice": 2, "cell": {"a": 4.261, "c": 7.789}, "sites": [["Pb", "2c", 0.25, 0.25, 0.1875], ["Br", "2c", 0.25, 0.25, 0.6535], ["F", "2a", 0.75, 0.25, 0]], "relaxed_in": "LAK", "starting_structure": "a measured one from the Crystallography Open Database"}, "notes_on_the_results": {"notes": ["Elastic constants in GPa (atoms relaxed under strains of about 1%, x along a and y in the plane of a and b): C₁₁ = 77.7, C₁₂ = 39.2, C₁₃ = 35.2, C₃₃ = 39.5, C₄₄ = 18.9, C₆₆ = 26.3.", "A polycrystal, by Hill's mean: bulk modulus 42.4 GPa, shear modulus 17.0 GPa, Young's modulus 44.9 GPa, Poisson's ratio 0.32."]}, "run_times": {"this_calculation": ["The learned potential PET-OMat, finite-difference Hessian to precondition DFT's relaxation, 5 runs (6 atoms): 10 to 12 s each on 4 vCPUs (AMD EPYC), summing to 55 s.", "VASP, LAK relaxation in a fixed cell for the elastic constants, 4 runs (6 atoms, 128 k-points): from 2.3 min (3 steps) to 4.5 min (4 steps) on 16 vCPUs (AMD EPYC), summing to 13 min.", "VASP, LAK relaxation in a fixed cell for the elastic constants (6 atoms, 128 k-points, 2 steps): 3.1 min on 4 vCPUs (AMD EPYC).", "Together these used 3.7 vCPU-hours."]}}